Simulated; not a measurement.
{"formula": "Cs2YNpSe4", "space_group": "P2/m", "property": "relaxed structure and formation energy", "method": {"name": "r²SCAN+rVV10", "program": "dft", "known_error": "On compounds of Pa to Cm in our tests, with or without rVV10, it missed over 50 measured formation enthalpies by 0.07 to 0.08 eV per atom and 147 volumes by 2.2% on average."}, "notes": ["A learned potential took the relaxation's first steps, and DFT finished it. No distortion of lower symmetry was looked for, except any that an order of spins or orbitals brings, so the crystal may be unstable against one.", "The hull is built from a list of measured and predicted phases of these elements, in the same method. Most of those were relaxed by a learned potential and then loosely by DFT, which in a few left the potential's cell as it was.", "In our tests the cohesive energies of 22 transition metals missed by 0.4 eV per atom on average, and a compound carries its elements' errors in proportion.", "In our tests the cohesive energies of Th to Cm missed by up to 1 eV per atom.", "A label such as Cs1 counts that element's sites, in the structure's order.", "The formation energy is relative to bcc Cs, hcp Y (ferromagnetic in r²SCAN+rVV10, unlike the real metal; the moments lower that metal by about 40 meV per Y atom), α-Np and trigonal Se.", "Our list of phases has no other structure of this formula, so none was compared.", "A partly filled 5f shell has several states in r²SCAN, and a calculation can end in one that is up to 0.1 eV per atom above the lowest, with another gap and another ranking of the magnetic orders.", "The moments on neptunium are the spins alone, without the orbital moment, which opposes the spin and is usually as large or larger. The real moments on neptunium, and their order, may be quite different, or they may vanish.", "Neptunium has no stable isotope, so this crystal is radioactive.", "r²SCAN+rVV10 can choose the wrong magnetic order, or give one to a crystal that really has none."], "structure": {"cell": {"a": 7.414, "b": 4.278, "c": 8.682, "beta": 106.55}, "sites": [["Cs", "1a", 0, 0, 0], ["Cs", "1e", 0.5, 0.5, 0], ["Y", "1f", 0, 0.5, 0.5], ["Np", "1g", 0.5, 0, 0.5], ["Se", "2m", 0.2235, 0, 0.6879], ["Se", "2n", 0.2643, 0.5, 0.3104]], "relaxed_in": "r²SCAN+rVV10", "before_relaxation": {"source": "a calculated one from the Alexandria database", "space_group": "P2/m", "cell": {"a": 7.478, "b": 4.305, "c": 8.726, "beta": 106.56}, "sites": [["Cs", "1a", 0, 0, 0], ["Cs", "1e", 0.5, 0.5, 0], ["Y", "1f", 0, 0.5, 0.5], ["Np", "1g", 0.5, 0, 0.5], ["Se", "2m", 0.2249, 0, 0.6861], ["Se", "2n", 0.2693, 0.5, 0.3149]]}}, "values": {"formation_energy_eV_per_atom": -1.92, "energy_above_hull_meV_per_atom": 3, "cohesive_energy_eV_per_atom": 4.62, "band_gap_eV": 0.71, "gap_is_direct": true, "least_direct_gap_eV": 0.71, "density_g_per_cm3": 5.71, "volume_Å3_per_atom": 32.99, "magnetic_order": "antiferromagnetic", "kind_of_order_is_decided_in_this_method": true, "net_moment_μB_per_formula_unit": 0.0, "dimensions_of_bonding": 3, "is_polar": false, "nearest_neighbours_Å": {"Y–Se": 2.9, "Np–Se": 2.95, "Cs–Se": 3.56}, "neighbours": {"Cs1": "6 Se at 3.56 Å", "Cs2": "6 Se (4 at 3.60 and 2 at 3.61 Å)", "Y": "6 Se (2 at 2.90 and 4 at 2.91 Å) [YSe₆ octahedron, angles 85 to 95°]", "Np": "6 Se (4 at 2.95 and 2 at 2.96 Å) [NpSe₆ octahedron, angles 85 to 95°]", "Se1": "2 Y at 2.91 Å, 1 Np at 2.96 Å and 3 Cs (1 at 3.56 and 2 at 3.60 Å)", "Se2": "1 Y at 2.90 Å, 2 Np at 2.95 Å and 3 Cs (2 at 3.56 and 1 at 3.61 Å)"}, "lowest_mixture_of_other_formulas": [{"formula": "CsNpSe2", "space_group": "P6_3/mmc", "share_of_atoms": 0.5, "formation_energy_eV_per_atom": -1.803, "structure_is_from": "Alexandria"}, {"formula": "CsYSe2", "space_group": "R-3m", "share_of_atoms": 0.5, "formation_energy_eV_per_atom": -2.045, "structure_is_by_analogy": true}], "energy_above_that_mixture_meV_per_atom": 3}, "notes_on_the_results": {"notes": ["Through its 6 Se, Y shares edges with 2 Y and 4 Np. Through its 6 Se, Np shares edges with 4 Y and 2 Np. That count leaves out Cs.", "Its gap is called direct or indirect in the zone of the magnetic cell, which is twice as large as the crystal's primitive cell and folds its bands. r²SCAN puts the filled 5f levels of neptunium too high and the empty ones too low, so the real gap may be much wider than r²SCAN's.", "Its bands and formation energy have no values with spin–orbit coupling, since the further runs for that didn't find the crystal's gap again, even without the coupling. In r²SCAN+rVV10 their gaps are 0.15 eV with it and 0.33 eV without it, on their own k-mesh."]}, "run_times": {"relaxation_and_ground_state": ["The learned potential PET-OMat, first guess at the structure, which DFT may not use (8 atoms): 9 s on 4 vCPUs (AMD EPYC).", "r²SCAN+rVV10 single point, 7 runs (8 atoms, spin-polarised): from 40 s (48 k-points, light settings) to 4.7 min (36 k-points) on 4 vCPUs (Intel Xeon), summing to 9.4 min.", "r²SCAN+rVV10 single point, 12 runs (spin-polarised): from 22 s (16 atoms, 25 k-points, light settings) to 7.5 min (16 atoms, 80 k-points) on 16 vCPUs, summing to 27 min.", "r²SCAN+rVV10 relaxation, 3 runs (spin-polarised, 4 steps): from 2.9 min (8 atoms, 72 k-points) to 9.1 min (16 atoms, 40 k-points) on 16 vCPUs (Intel Xeon), summing to 16 min.", "r²SCAN+rVV10 single point with band energies, 3 runs (16 atoms, spin-polarised): from 3.4 min (24 k-points, bands at 11 k-points) to 6.4 min (80 k-points, bands at 101 k-points) on 16 vCPUs (Intel Xeon), summing to 14 min.", "r²SCAN+rVV10+SOC single point with band energies, 2 runs (16 atoms, 24 k-points): 14 min (bands at 11 k-points) and 57 min (with a search for the band edges over many further k-points) on 16 vCPUs (Intel Xeon).", "Together these used 35 vCPU-hours."]}}